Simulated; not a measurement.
{"material": "amorphous SiO₂/largely crystalline HfO₂ with an oxide layer of 50% B and 50% Dy", "family": "dipole layers between amorphous silica and largely crystalline hafnia", "design": {"dopant": "B", "codopant": "Dy", "share": 50}, "added_cations_1e14_per_cm2": {"B": 3.63, "Dy": 3.63}, "method": "Learned potentials made this structure. NEP89 quenched the two films, and PET-MAD relaxed them, and then, with every mass set to 25 u, melted the middle of the stack at 5000 K, held it at 3200 K for 4.5 ps, cooled it to 1400 K in 9 ps and then to 100 K, and relaxed it. r²SCAN in our DFT code at 500 eV (PAW, Γ point, dipole correction) then relaxed it for up to 12 steps, towards 0.12 eV/Å. Atoms tagged 0 stayed where the potentials put them, and those tagged 2 moved as one body. The undoped stacks' and crystalline oxides' values were calculated beforehand in our DFT code, with the same PAW files. A threshold shift is the vacuum step of a blank, which is the same stack with a layer of HfO₂, less this stack's. The learned potential is poor for open 4f shells, so it melted Y in place of Dy, and only the DFT relaxation tells the two apart. There Dy is trivalent, with its 4f electrons held in the core, so their levels are left out of the gap.", "check_against_measurements": "This method missed its check: for six elements, differences between mean shifts were 0.32 V off, where 0.25 was allowed and predicting no change gives 0.44. That supports a large change's direction, and not its size. The other quantities are unchecked. No measured shift was compared for B. Measured with Dy alone, in other stacks: about −0.25 V from a 1 nm cap, of which an unknown share reached the interface (Van Elshocht et al., Journal of Vacuum Science and Technology B 27, 209, 2009).", "limits": "There is no silicon channel, gate metal or fixed charge, and the layer was put at the interface by hand. The potentials have no explicit long-range electrostatics. PET-MAD's energies favour large dipoles more than r²SCAN's do, so it probably exaggerates differences between layers. The slab's free faces can set its gap. The melt's height is fixed by an assumed volume for each oxide, which the added thickness mostly repeats.", "note": "This is one small glass. Its step scatters from glass to glass by 0.6 to 1.2 V, depending on the layer, so only the mean of many is a prediction. A state's shares are as our DFT code divides it among the atoms, and another division would give other shares.", "caution": "Some of these results are doubtful; see the notes after them.", "zero_of_the_shifts": "The blank only adds HfO₂ to HfO₂, which should shift nothing, yet its vacuum step lies 0.26 ± 0.05 V from that of the stack with no layer, for an unknown cause. So the zero of these shifts is unsure by about that much, and those from the blank were mostly more negative than the measured ones.", "threshold_shift_of_all_cells_V": {"mean": -0.361, "standard_error": 0.077, "cells": 128, "mean_from_the_stack_with_no_layer": -0.097}, "r2SCAN": {"vacuum_step_hafnia_less_silica_eV": -1.884, "slab_gap_eV": 3.733, "highest_filled_state_shares": {"O": 0.95, "Si": 0.01, "Hf": 0.03, "B": 0.0, "Dy": 0.01}, "lowest_empty_state_shares": {"O": 0.48, "Si": 0.0, "Hf": 0.52, "B": 0.0, "Dy": 0.01}, "threshold_shift_V": 0.209, "largest_force_left_eV_per_angstrom": 0.89, "dopants": {"B": {"effective_coordination_number": 2.96, "oxygen_bond_angstrom": 1.378, "share_of_its_oxygens_on_Si": 0.42, "share_of_its_oxygens_on_Hf": 0.42}, "Dy": {"effective_coordination_number": 5.26, "oxygen_bond_angstrom": 2.266, "share_of_its_oxygens_on_Si": 0.29, "share_of_its_oxygens_on_Hf": 0.71}}, "Si_O_Si_bridges": 43, "oxygens_on_one_Si": 11, "O_O_bonds": 0}, "structure_from_the_learned_potentials": {"cell_angstrom": [10.5, 10.5, 29.0], "elements": "O O O Si O O O Si Si Si O O O O Si O O O O O O O O O O Si Si O O O Si Si O Si O O Si O O O Si Si Si O Si O O Si O O O O O O O O Si O Si O O Si Si O Si O Si Si O Si O O O Hf O O Hf O O Hf O O O Hf O O Hf Hf Hf O O Hf Hf O O O Hf Hf O O O O O O O Hf O Hf Hf Hf O O O O O O O Hf O O Hf O O Hf O Hf O O O Hf Hf O Hf O O O O O O O O Hf Hf O B Dy O B O O B O Dy O B O O O O Dy O Dy O O", "tags": "10011101101011011000001010011010111000100000101001110010001011000011011122122111111212222111221121222212211112121222111122112111111121211222212111111111111111111111", "positions_angstrom": [[8.879, 10.429, 11.973], [8.244, 7.063, 5.172], [1.873, 1.411, 6.991], [1.998, 3.545, 11.331], [10.283, 7.363, 15.724], [2.437, 6.288, 10.132], [1.326, 9.439, 7.26], [6.391, 5.153, 10.604], [10.062, 2.829, 9.596], [7.905, 9.722, 8.468], [7.354, 2.02, 12.53], [9.821, 8.393, 6.45], [7.853, 8.077, 12.088], [0.69, 0.078, 14.894], [4.308, 3.884, 6.381], [9.271, 1.466, 15.82], [5.778, 3.712, 10.097], [9.495, 9.501, 8.797], [7.973, 9.884, 5.257], [5.726, 4.216, 5.657], [7.394, 2.097, 5.524], [3.8, 10.243, 7.486], [9.973, 1.968, 13.282], [7.485, 3.846, 7.574], [7.323, 5.734, 9.395], [7.238, 3.66, 5.961], [0.405, 1.994, 6.741], [1.027, 2.906, 10.224], [7.207, 5.094, 12.005], [1.698, 5.361, 7.727], [4.622, 7.164, 12.055], [2.68, 9.256, 8.108], [3.335, 3.89, 10.503], [2.56, 9.178, 11.258], [9.139, 2.087, 10.671], [7.784, 0.582, 7.587], [1.443, 4.853, 6.197], [3.001, 4.612, 5.686], [6.363, 10.223, 12.525], [8.394, 4.509, 5.182], [8.338, 4.94, 8.432], [3.43, 1.327, 7.381], [1.965, 6.646, 8.666], [0.536, 7.417, 8.724], [7.559, 9.581, 11.565], [4.382, 4.26, 7.984], [9.457, 4.303, 9.394], [0.031, 8.687, 7.853], [7.431, 8.528, 7.429], [2.391, 2.408, 12.422], [4.478, 1.273, 12.003], [2.36, 9.554, 9.69], [0.649, 3.451, 6.104], [0.347, 5.81, 5.394], [7.208, 9.698, 9.949], [4.195, 2.248, 6.294], [9.213, 5.822, 5.709], [9.158, 5.789, 7.336], [5.85, 1.485, 12.918], [9.852, 1.128, 5.86], [3.324, 6.382, 12.66], [0.078, 1.562, 14.765], [8.248, 0.815, 6.033], [3.086, 7.684, 8.048], [8.273, 8.459, 6.014], [10.147, 2.132, 8.136], [2.021, 6.381, 11.69], [4.342, 3.388, 9.361], [3.798, 1.894, 8.853], [8.865, 1.541, 12.167], [2.407, 0.07, 12.07], [5.263, 6.302, 10.853], [9.125, 0.959, 21.552], [5.202, 9.795, 22.253], [1.118, 5.699, 14.817], [3.928, 2.653, 23.45], [5.401, 6.116, 21.94], [6.15, 9.38, 19.68], [9.408, 7.752, 21.086], [2.106, 3.996, 19.679], [1.447, 6.21, 19.999], [0.813, 4.091, 18.042], [1.335, 4.921, 11.956], [2.821, 7.678, 23.197], [9.226, 4.54, 16.632], [1.033, 4.329, 21.757], [5.295, 2.583, 21.91], [7.755, 0.916, 23.088], [0.364, 6.325, 21.74], [8.416, 2.438, 18.727], [6.082, 0.739, 17.862], [8.024, 7.931, 19.362], [2.581, 4.332, 23.06], [3.382, 9.633, 23.645], [8.853, 3.769, 21.248], [0.927, 9.545, 19.881], [10.463, 2.527, 22.017], [2.003, 0.718, 19.105], [6.0, 8.064, 22.742], [6.85, 5.903, 23.437], [3.787, 4.236, 21.414], [6.316, 4.301, 21.533], [3.333, 9.6, 19.475], [8.715, 9.437, 23.05], [1.127, 8.273, 22.287], [10.095, 6.022, 17.579], [6.125, 4.396, 18.194], [4.742, 2.512, 18.072], [7.558, 4.092, 19.535], [7.976, 7.537, 22.612], [5.614, 7.409, 13.3], [9.124, 2.586, 23.57], [0.486, 1.013, 17.834], [1.45, 2.662, 23.622], [1.552, 6.087, 23.501], [1.105, 0.67, 22.082], [5.986, 2.468, 19.835], [4.71, 9.588, 18.016], [5.351, 2.971, 13.694], [7.029, 6.832, 20.849], [10.212, 9.766, 21.489], [3.855, 7.706, 21.539], [8.68, 9.838, 19.712], [2.127, 4.537, 16.264], [6.139, 10.473, 23.828], [7.61, 6.53, 13.271], [1.52, 7.975, 11.806], [0.917, 2.396, 20.132], [7.812, 9.045, 15.958], [2.169, 7.965, 19.008], [9.881, 2.707, 17.274], [1.635, 6.334, 17.338], [7.887, 4.229, 22.935], [4.06, 8.578, 11.478], [6.418, 0.854, 21.523], [3.404, 4.263, 17.931], [4.016, 7.474, 18.292], [6.649, 2.668, 23.418], [9.28, 5.962, 22.948], [3.805, 0.856, 21.574], [4.006, 5.944, 23.459], [7.188, 0.701, 19.508], [2.68, 1.052, 23.221], [3.274, 2.374, 19.513], [7.363, 7.81, 16.332], [6.0, 9.273, 14.59], [0.933, 2.808, 15.539], [10.415, 6.377, 14.747], [9.453, 6.161, 13.824], [3.6, 5.756, 15.667], [5.188, 2.337, 14.875], [1.702, 8.94, 17.316], [2.416, 7.642, 15.702], [3.555, 0.791, 17.668], [3.118, 1.254, 12.168], [9.607, 7.921, 18.123], [8.734, 5.695, 19.124], [6.905, 7.555, 17.631], [5.563, 0.955, 14.574], [10.15, 9.703, 16.638], [4.771, 2.822, 16.048], [5.173, 6.001, 17.108], [6.998, 6.882, 15.376], [4.498, 8.813, 16.059]]}, "structure_after_r2SCAN": {"cell_angstrom": [10.5, 10.5, 29.0], "elements": "O O O Si O O O Si Si Si O O O O Si O O O O O O O O O O Si Si O O O Si Si O Si O O Si O O O Si Si Si O Si O O Si O O O O O O O O Si O Si O O Si Si O Si O Si Si O Si O O O Hf O O Hf O O Hf O O O Hf O O Hf Hf Hf O O Hf Hf O O O Hf Hf O O O O O O O Hf O Hf Hf Hf O O O O O O O Hf O O Hf O O Hf O Hf O O O Hf Hf O Hf O O O O O O O O Hf Hf O B Dy O B O O B O Dy O B O O O O Dy O Dy O O", "tags": "10011101101011011000001010011010111000100000101001110010001011000011011122122111111212222111221121222212211112121222111122112111111121211222212111111111111111111111", "positions_angstrom": [[8.835, 10.23, 11.814], [8.244, 7.063, 5.172], [1.873, 1.411, 6.991], [1.981, 3.516, 11.315], [10.625, 6.894, 15.126], [2.479, 6.284, 10.115], [1.326, 9.439, 7.26], [6.342, 5.107, 10.554], [10.013, 2.796, 9.593], [7.905, 9.722, 8.468], [7.355, 1.84, 12.474], [9.821, 8.393, 6.45], [7.8, 7.877, 11.903], [0.663, -0.61, 14.404], [4.308, 3.884, 6.381], [9.219, 0.693, 15.38], [5.748, 3.658, 10.078], [9.495, 9.501, 8.797], [7.973, 9.884, 5.257], [5.726, 4.216, 5.657], [7.394, 2.097, 5.524], [3.8, 10.243, 7.486], [10.05, 1.63, 13.031], [7.485, 3.846, 7.574], [7.282, 5.72, 9.371], [7.238, 3.66, 5.961], [0.405, 1.994, 6.741], [0.942, 2.844, 10.306], [7.148, 4.967, 11.94], [1.698, 5.361, 7.727], [4.623, 7.106, 12.07], [2.68, 9.256, 8.108], [3.27, 3.891, 10.435], [2.556, 9.146, 11.252], [9.031, 1.967, 10.539], [7.784, 0.582, 7.587], [1.443, 4.853, 6.197], [3.001, 4.612, 5.686], [6.328, 10.057, 12.443], [8.394, 4.509, 5.182], [8.338, 4.94, 8.432], [3.43, 1.327, 7.381], [1.965, 6.646, 8.666], [0.536, 7.417, 8.724], [7.501, 9.395, 11.467], [4.382, 4.26, 7.984], [9.431, 4.286, 9.415], [0.031, 8.687, 7.853], [7.431, 8.528, 7.429], [2.475, 2.381, 12.372], [4.501, 1.191, 11.776], [2.374, 9.545, 9.692], [0.649, 3.451, 6.104], [0.347, 5.81, 5.394], [7.12, 9.638, 9.881], [4.195, 2.248, 6.294], [9.213, 5.822, 5.709], [9.158, 5.789, 7.336], [5.84, 1.309, 12.757], [9.852, 1.128, 5.86], [3.269, 6.398, 12.713], [0.084, 0.883, 14.395], [8.248, 0.815, 6.033], [3.086, 7.684, 8.048], [8.273, 8.459, 6.014], [10.147, 2.132, 8.136], [2.017, 6.375, 11.646], [4.32, 3.375, 9.344], [3.798, 1.894, 8.853], [8.834, 1.334, 12.005], [2.422, 0.046, 12.054], [5.184, 6.219, 10.849], [8.916, 0.119, 21.046], [4.993, 8.956, 21.746], [0.865, 4.715, 14.685], [3.719, 1.813, 22.944], [5.192, 5.276, 21.434], [5.96, 8.6, 19.388], [9.208, 6.924, 20.581], [1.916, 3.175, 19.276], [1.298, 5.377, 19.572], [0.708, 3.334, 17.599], [1.349, 4.916, 11.921], [2.612, 6.839, 22.69], [9.061, 3.677, 16.261], [0.824, 3.489, 21.251], [5.086, 1.743, 21.404], [7.546, 0.076, 22.582], [0.155, 5.486, 21.234], [8.283, 1.598, 18.286], [6.082, -0.223, 17.296], [7.913, 7.072, 18.853], [2.372, 3.492, 22.553], [3.173, 8.794, 23.139], [8.651, 2.939, 20.744], [0.753, 8.666, 19.418], [10.254, 1.687, 21.51], [1.881, -0.181, 18.63], [5.792, 7.225, 22.235], [6.641, 5.064, 22.931], [3.578, 3.396, 20.908], [6.107, 3.462, 21.027], [3.218, 8.758, 19.092], [8.506, 8.598, 22.544], [0.918, 7.434, 21.781], [10.033, 5.165, 17.066], [6.02, 3.53, 17.625], [4.496, 1.75, 17.67], [7.428, 3.265, 18.995], [7.767, 6.698, 22.105], [5.659, 7.303, 13.279], [8.915, 1.746, 23.063], [0.36, 0.157, 17.401], [1.241, 1.822, 23.116], [1.343, 5.248, 22.995], [0.896, -0.17, 21.575], [5.806, 1.624, 19.302], [4.638, 8.701, 17.684], [5.262, 2.809, 13.549], [6.827, 5.98, 20.319], [10.004, 8.926, 20.982], [3.646, 6.866, 21.032], [8.542, 8.98, 19.151], [2.177, 3.706, 15.914], [5.93, 9.633, 23.321], [7.655, 6.35, 13.18], [1.496, 7.947, 11.76], [0.713, 1.55, 19.642], [7.77, 8.093, 15.226], [2.073, 7.111, 18.586], [9.804, 1.888, 16.881], [1.565, 5.64, 17.012], [7.678, 3.39, 22.429], [4.046, 8.521, 11.508], [6.209, 0.015, 21.017], [3.312, 3.569, 17.721], [3.944, 6.663, 17.831], [6.44, 1.829, 22.912], [9.071, 5.122, 22.441], [3.596, 0.017, 21.068], [3.797, 5.104, 22.953], [7.06, -0.138, 19.025], [2.472, 0.213, 22.714], [3.075, 1.533, 19.065], [7.221, 7.02, 15.892], [5.925, 9.164, 14.546], [0.933, 2.0, 15.295], [10.48, 5.739, 14.34], [9.481, 5.682, 13.433], [3.532, 5.042, 15.302], [4.827, 2.082, 14.579], [1.667, 8.258, 16.967], [2.439, 6.951, 15.346], [3.526, -0.031, 17.275], [3.156, 1.211, 12.052], [9.345, 7.041, 17.435], [8.622, 4.905, 18.642], [6.629, 7.112, 17.167], [5.353, 0.768, 14.357], [10.159, 8.918, 16.11], [4.024, 2.36, 15.639], [5.164, 5.24, 16.629], [6.995, 5.859, 15.212], [4.396, 8.177, 15.666]]}, "notes_on_the_results": {"known_limit": "Where our DFT code holds a lanthanide's 4f shell in the core, it uses pslibrary's PAW files with an added f projector. That projector was set by agreement with VASP, so a repeat in VASP isn't wholly independent. "}, "run_times": ["melt and quench of 2 cells with the learned potential PET-MAD, 64 runs (164 atoms): 2,063 to 5,415 s each on 4 vCPUs (AMD EPYC, Intel Xeon).", "r²SCAN relaxation in our DFT code, 128 runs (164 atoms): 121 to 945 s each on 16 vCPUs (AMD EPYC, Intel Xeon).", "HSE06 single point in our DFT code, 4 runs (164 atoms): 488 to 1,310 s each on 16 vCPUs (AMD EPYC, Intel Xeon)."]}